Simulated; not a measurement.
{"formula": "Hg3SnTe2F6", "space_group": "C2/m", "property": "refractive index and optical absorption", "method": {"name": "r²SCAN+rVV10 by independent particles, moved to HSE06's gap, without excitons, local fields, phonons or spin–orbit coupling", "program": "dft", "known_error": "In our tests on 54 crystals with direct gaps over 1.2 eV, it missed the refractive index measured below the gap by 3% on average, while Abbe numbers were about a quarter too high, and absorption near the edge was often only half the measured."}, "notes": ["If p, d or f levels of Hg and Te form a band edge, spin–orbit coupling mixes them, which can shrink the spread between polarisations.", "The onsets share the error of HSE06's gap. In our tests on 150 semiconductors to which it gave 1 to 4 eV, HSE06 missed the measured gap by 0.3 eV on average, and was up to about 1 eV too narrow in ionic ones.", "Coordinates of k are in the reciprocal axes of the conventional cell.", "The remaining notes are on the crystal's structure and ground state.", "The gap of a halide in r²SCAN+rVV10 is typically 25 to 35% too narrow, by our tests."], "caution": "Some of these results are doubtful; see the notes after them.", "values": {"refractive_index_at_long_wavelengths": 2.32, "electronic_permittivity": 5.37, "refractive_index_at_589_nm": 2.5, "refractive_index_at_589_nm_by_polarisation": {"at 32° from a": 2.31, "along b": 2.53, "at 43° from c": 2.64}, "birefringence_at_long_wavelengths": 0.27, "birefringence_at_589_nm": 0.333, "abbe_number": 9.0, "onset_of_direct_absorption_at_1_per_μm_eV": 3.38, "onset_above_band_gap_eV": 0.22, "onset_of_direct_absorption_at_10_per_μm_eV": 3.54, "direct_absorption_at_589_nm_per_μm": 0, "efficiency_of_an_ideal_solar_cell_0.5_μm_thick_by_direct_absorption_percent": 1.7}, "structure": {"cell": {"a": 13.652, "b": 7.253, "c": 4.962, "beta": 100.2}, "sites": [["Hg", "2a", 0, 0, 0], ["Hg", "4f", 0.25, 0.25, 0.5], ["Sn", "2d", 0, 0.5, 0.5], ["Te", "4i", 0.198, 0, 0.1058], ["F", "4i", 0.3936, 0, 0.7229], ["F", "8j", 0.0739, 0.3011, 0.7232]], "relaxed_in": "r²SCAN+rVV10", "starting_structure": "a calculated one from the Alexandria database"}, "ground_state": {"method": "r²SCAN+rVV10", "program": "dft", "energy_above_hull_meV_per_atom": 0, "magnetic_order": "none"}, "notes_on_the_results": {"notes": ["Every transition is moved up by 0.45 eV, which makes the least direct gap 3.38 eV, as in HSE06. The band gap in HSE06 is 3.16 eV, and without phonons nothing is absorbed between the two.", "The transition across r²SCAN+rVV10's least direct gap, at a point near k = (0.02, 0, 0.06), is allowed: its Kane energy 2|p|²/m is 3.42 eV, as a mean over polarisations. Another strong transition lies only 0.14 eV higher, and isn't counted.", "Some polarisation reaches 1 per μm at 3.38 eV, and at 3.58 eV all of them do, a spread of 0.20 eV. The first polarisation lies along b and the last at 40° from a, 90° apart.", "Up to 10 eV, the mean ε₂, smoothed by 0.1 eV, has peaks of 13 at 4.5 eV and 3.1 at 6.9 eV.", "Sunlight (AM1.5G) offers 1.2 mA/cm² above the band gap of 3.16 eV, of which a film 500 nm thick on a mirror, with no reflection at its front, absorbs 0.6 by direct transitions. With only the radiative loss of a perfect absorber with that gap, a film's efficiency would be 1.7%.", "Spin–orbit coupling, which is left out, narrows the least direct gap by 0.13 eV, and may move the onsets by as much."]}, "run_times": {"this_property": ["HSE06 single point with band energies (12 atoms, 48 k-points, bands at 8 k-points): 49 s on 16 vCPUs (Intel Xeon).", "r²SCAN+rVV10 single point with independent-particle optics (12 atoms, 75 k-points, 121 bands, k·p interpolation between the k-points): 94 s on 4 vCPUs (Intel Xeon).", "r²SCAN+rVV10 single point with independent-particle optics (12 atoms, 75 k-points, 1 k-point for the optics, 23 empty bands): 49 s on 4 vCPUs (Intel Xeon).", "Together these used 23 vCPU-minutes."]}}